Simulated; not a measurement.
{"material": "amorphous SiO₂/largely crystalline HfO₂ with an oxide layer of 75% Na and 25% Dy", "family": "dipole layers between amorphous silica and largely crystalline hafnia", "design": {"dopant": "Na", "codopant": "Dy", "share": 25}, "added_cations_1e14_per_cm2": {"Dy": 1.81, "Na": 5.44}, "method": "Learned potentials made this structure. NEP89 quenched the two films, and PET-MAD relaxed them, and then, with every mass set to 25 u, melted the middle of the stack at 5000 K, held it at 3200 K for 4.5 ps, cooled it to 1400 K in 9 ps and then to 100 K, and relaxed it. r²SCAN in our DFT code at 500 eV (PAW, Γ point, dipole correction) then relaxed it for up to 12 steps, towards 0.12 eV/Å. Atoms tagged 0 stayed where the potentials put them, and those tagged 2 moved as one body. The undoped stacks' and crystalline oxides' values were calculated beforehand in our DFT code, with the same PAW files. A threshold shift is the vacuum step of a blank, which is the same stack with a layer of HfO₂, less this stack's. The learned potential is poor for open 4f shells, so it melted Y in place of Dy, and only the DFT relaxation tells the two apart. There Dy is trivalent, with its 4f electrons held in the core, so their levels are left out of the gap.", "check_against_measurements": "This method missed its check: for six elements, differences between mean shifts were 0.32 V off, where 0.25 was allowed and predicting no change gives 0.44. That supports a large change's direction, and not its size. The other quantities are unchecked. Measured with Dy alone, in other stacks: about −0.25 V from a 1 nm cap, of which an unknown share reached the interface (Van Elshocht et al., Journal of Vacuum Science and Technology B 27, 209, 2009). No measured shift was compared for Na.", "limits": "There is no silicon channel, gate metal or fixed charge, and the layer was put at the interface by hand. The potentials have no explicit long-range electrostatics. PET-MAD's energies favour large dipoles more than r²SCAN's do, so it probably exaggerates differences between layers. The slab's free faces can set its gap. The melt's height is fixed by an assumed volume for each oxide, which the added thickness mostly repeats.", "note": "This is one small glass. Its step scatters from glass to glass by 0.6 to 1.2 V, depending on the layer, so only the mean of many is a prediction. A state's shares are as our DFT code divides it among the atoms, and another division would give other shares.", "caution": "Some of these results are doubtful; see the notes after them.", "zero_of_the_shifts": "The blank only adds HfO₂ to HfO₂, which should shift nothing, yet its vacuum step lies 0.26 ± 0.05 V from that of the stack with no layer, for an unknown cause. So the zero of these shifts is unsure by about that much, and those from the blank were mostly more negative than the measured ones.", "threshold_shift_of_all_cells_V": {"mean": -1.34, "standard_error": 0.082, "cells": 127, "mean_from_the_stack_with_no_layer": -1.087}, "r2SCAN": {"vacuum_step_hafnia_less_silica_eV": 0.86, "slab_gap_eV": 2.981, "highest_filled_state_shares": {"O": 0.92, "Si": 0.0, "Hf": 0.07, "Na": 0.0, "Dy": 0.0}, "lowest_empty_state_shares": {"O": 0.62, "Si": 0.33, "Hf": 0.0, "Na": 0.04, "Dy": 0.0}, "threshold_shift_V": -1.828, "largest_force_left_eV_per_angstrom": 0.059, "dopants": {"Dy": {"effective_coordination_number": 4.83, "oxygen_bond_angstrom": 2.267, "share_of_its_oxygens_on_Si": 0.25, "share_of_its_oxygens_on_Hf": 0.75}, "Na": {"effective_coordination_number": 4.06, "oxygen_bond_angstrom": 2.354, "share_of_its_oxygens_on_Si": 0.62, "share_of_its_oxygens_on_Hf": 0.5}}, "Si_O_Si_bridges": 44, "oxygens_on_one_Si": 8, "O_O_bonds": 0}, "structure_from_the_learned_potentials": {"cell_angstrom": [10.5, 10.5, 28.0], "elements": "O O O Si O O Si O O Si Si Si O O Si Si O Si O Si O Si Si Si O O Si O Si O O O Si Si O O Si O O Si O O Si O O O O O O O O O O Si O Si Si O O Si O O O O O O O O Si O O O O Hf Hf O O O O O O O O Hf Hf O O Hf O O O Hf O O O O Hf Hf O O O O Hf O Hf O O O Hf O Hf Hf O O O O O Hf Hf Hf O O O Hf Hf O O Hf O Hf O O O Hf O Hf O O O O Hf O Hf O O Na O Na Na O Na Na O Dy O O Dy Na", "tags": "01101111001111000100001000001101110101111011110100001100111001111000101021211221222121121211111111222211122221221211122112212211122222112112221111111111111111", "positions_angstrom": [[9.99, 1.163, 5.225], [6.581, 1.022, 10.736], [3.855, 8.327, 13.023], [6.334, 0.602, 7.014], [10.348, 8.533, 9.2], [7.966, 5.692, 12.834], [9.223, 4.742, 13.413], [0.952, 0.478, 9.456], [8.33, 4.993, 7.717], [7.31, 4.896, 8.981], [10.42, 1.671, 9.119], [3.932, 8.304, 9.54], [8.988, 1.01, 9.576], [9.943, 0.565, 13.214], [10.016, 8.405, 7.605], [2.273, 7.023, 6.835], [2.165, 5.665, 5.936], [6.99, 5.912, 11.615], [5.89, 4.426, 8.301], [10.462, 2.546, 6.014], [2.137, 4.033, 8.006], [7.879, 7.685, 5.791], [4.524, 4.164, 11.39], [8.198, 4.75, 6.1], [9.816, 9.944, 7.104], [5.176, 10.099, 6.462], [4.969, 8.501, 6.684], [7.59, 0.715, 5.996], [5.738, 1.371, 12.146], [6.061, 4.678, 11.196], [8.616, 7.689, 7.229], [4.762, 2.606, 11.725], [0.787, 3.943, 11.177], [0.996, 9.448, 9.987], [2.608, 6.528, 8.36], [6.859, 1.434, 13.252], [9.007, 10.452, 5.779], [1.855, 3.219, 12.094], [3.789, 4.399, 9.951], [7.441, 1.479, 9.466], [2.158, 10.405, 13.402], [3.49, 7.952, 6.24], [4.712, 7.885, 11.728], [0.746, 9.261, 11.579], [7.599, 3.136, 9.415], [4.639, 0.238, 12.494], [8.546, 9.016, 5.028], [10.096, 4.604, 12.032], [6.987, 0.029, 8.379], [0.841, 7.789, 6.884], [8.214, 6.169, 5.257], [1.482, 3.083, 5.653], [3.831, 7.031, 10.616], [3.699, 9.951, 13.519], [6.249, 7.796, 5.946], [5.566, 3.624, 6.902], [2.533, 5.072, 9.195], [7.632, 6.083, 10.049], [0.109, 2.887, 10.15], [2.477, 4.132, 6.421], [10.492, 2.224, 7.596], [2.14, 3.991, 17.18], [4.943, 9.08, 10.607], [2.487, 9.003, 9.431], [6.18, 7.27, 11.997], [5.664, 2.043, 7.214], [4.088, 3.887, 6.274], [4.992, 8.235, 8.273], [0.576, 9.956, 13.162], [6.736, 4.058, 5.853], [1.343, 5.197, 10.276], [9.41, 3.754, 5.67], [3.665, 0.444, 20.959], [9.244, 3.955, 18.639], [2.253, 5.7, 21.444], [4.046, 2.497, 14.754], [2.321, 9.292, 19.322], [8.873, 2.202, 22.923], [8.875, 9.198, 22.924], [0.947, 7.174, 16.549], [1.138, 0.451, 21.158], [6.389, 3.952, 21.159], [0.816, 9.202, 22.97], [1.649, 7.413, 18.484], [10.169, 0.45, 22.55], [10.296, 0.529, 16.305], [3.893, 4.94, 12.619], [2.254, 9.2, 21.444], [4.492, 2.226, 17.996], [8.874, 5.702, 22.926], [3.42, 7.45, 17.764], [6.389, 3.085, 17.904], [7.619, 2.478, 19.271], [7.739, 4.288, 17.263], [8.565, 7.647, 16.871], [8.693, 3.341, 13.901], [10.007, 8.969, 16.206], [4.531, 1.19, 16.097], [8.917, 7.445, 20.966], [3.624, 9.198, 22.917], [8.917, 0.446, 20.967], [0.815, 2.201, 22.971], [6.798, 9.16, 17.226], [7.509, 5.898, 19.367], [2.724, 3.668, 13.882], [6.39, 0.453, 21.158], [3.664, 3.948, 20.96], [1.136, 3.95, 21.156], [4.917, 7.45, 22.545], [2.37, 5.459, 14.678], [7.505, 9.202, 21.451], [2.252, 2.202, 21.443], [7.46, 8.909, 19.11], [6.063, 2.201, 22.972], [2.441, 2.098, 19.398], [2.583, 0.866, 16.986], [10.417, 2.36, 18.62], [4.916, 0.45, 22.544], [10.169, 3.95, 22.55], [0.839, 5.21, 15.954], [5.062, 4.684, 18.363], [1.138, 7.45, 21.157], [6.39, 7.452, 21.16], [3.261, 3.875, 18.768], [4.917, 3.95, 22.544], [6.064, 5.7, 22.972], [8.075, 9.818, 15.794], [3.438, 0.39, 18.782], [10.077, 3.846, 16.722], [7.504, 2.202, 21.45], [3.622, 2.199, 22.914], [3.624, 5.702, 22.915], [0.817, 5.699, 22.97], [10.169, 7.45, 22.549], [5.934, 7.478, 16.923], [8.884, 7.287, 18.822], [3.666, 7.446, 20.959], [10.264, 5.819, 18.72], [2.444, 5.68, 19.382], [8.914, 3.949, 20.967], [7.504, 5.701, 21.452], [6.063, 9.203, 22.971], [0.876, 2.186, 16.831], [9.965, 5.668, 14.49], [5.067, 10.182, 17.74], [10.213, 0.266, 19.206], [4.301, 9.968, 15.003], [7.577, 5.962, 15.82], [8.918, 2.066, 11.94], [1.162, 3.054, 14.956], [3.853, 7.485, 15.638], [7.18, 8.754, 9.776], [0.292, 8.781, 14.262], [5.142, 6.793, 18.862], [6.504, 1.758, 16.312], [10.413, 8.714, 18.303], [8.38, 1.367, 14.856], [1.494, 6.927, 13.131]]}, "structure_after_r2SCAN": {"cell_angstrom": [10.5, 10.5, 28.0], "elements": "O O O Si O O Si O O Si Si Si O O Si Si O Si O Si O Si Si Si O O Si O Si O O O Si Si O O Si O O Si O O Si O O O O O O O O O O Si O Si Si O O Si O O O O O O O O Si O O O O Hf Hf O O O O O O O O Hf Hf O O Hf O O O Hf O O O O Hf Hf O O O O Hf O Hf O O O Hf O Hf Hf O O O O O Hf Hf Hf O O O Hf Hf O O Hf O Hf O O O Hf O Hf O O O O Hf O Hf O O Na O Na Na O Na Na O Dy O O Dy Na", "tags": "01101111001111000100001000001101110101111011110100001100111001111000101021211221222121121211111111222211122221221211122112212211122222112112221111111111111111", "positions_angstrom": [[9.99, 1.163, 5.225], [6.66, 0.964, 10.722], [3.893, 8.405, 13.024], [6.334, 0.602, 7.014], [10.358, 8.549, 9.192], [8.006, 5.822, 12.742], [9.242, 4.864, 13.356], [1.008, 0.491, 9.372], [8.33, 4.993, 7.717], [7.31, 4.896, 8.981], [10.456, 1.675, 9.116], [3.92, 8.32, 9.525], [9.032, 0.998, 9.55], [10.028, 0.782, 13.083], [10.016, 8.405, 7.605], [2.273, 7.023, 6.835], [2.165, 5.665, 5.936], [7.034, 5.994, 11.51], [5.89, 4.426, 8.301], [10.462, 2.546, 6.014], [2.137, 4.033, 8.006], [7.879, 7.685, 5.791], [4.613, 4.206, 11.324], [8.198, 4.75, 6.1], [9.816, 9.944, 7.104], [5.176, 10.099, 6.462], [4.969, 8.501, 6.684], [7.59, 0.715, 5.996], [5.812, 1.42, 12.103], [6.147, 4.751, 11.009], [8.616, 7.689, 7.229], [4.885, 2.643, 11.568], [0.802, 3.986, 11.15], [1.019, 9.476, 9.938], [2.608, 6.528, 8.36], [6.934, 1.532, 13.198], [9.007, 10.452, 5.779], [1.954, 3.394, 12.048], [3.788, 4.448, 9.934], [7.486, 1.465, 9.449], [2.216, 10.515, 13.321], [3.49, 7.952, 6.24], [4.684, 7.913, 11.714], [0.78, 9.358, 11.529], [7.627, 3.112, 9.378], [4.7, 0.31, 12.446], [8.546, 9.016, 5.028], [10.042, 4.565, 11.955], [6.987, 0.029, 8.379], [0.841, 7.789, 6.884], [8.214, 6.169, 5.257], [1.482, 3.083, 5.653], [3.801, 7.06, 10.608], [3.747, 10.044, 13.473], [6.249, 7.796, 5.946], [5.566, 3.624, 6.902], [2.521, 5.088, 9.19], [7.713, 6.143, 9.969], [0.18, 2.87, 10.148], [2.477, 4.132, 6.421], [10.492, 2.224, 7.596], [2.196, 4.19, 17.057], [4.88, 9.128, 10.598], [2.483, 9.003, 9.35], [6.185, 7.328, 11.889], [5.664, 2.043, 7.214], [4.088, 3.887, 6.274], [4.992, 8.235, 8.273], [0.618, 10.135, 13.071], [6.736, 4.058, 5.853], [1.296, 5.238, 10.215], [9.41, 3.754, 5.67], [3.755, 0.628, 20.806], [9.288, 4.14, 18.484], [2.343, 5.885, 21.291], [4.15, 2.679, 14.65], [2.379, 9.489, 19.17], [8.963, 2.387, 22.77], [8.965, 9.382, 22.772], [1.021, 7.392, 16.394], [1.228, 0.636, 21.005], [6.479, 4.137, 21.006], [0.906, 9.386, 22.817], [1.735, 7.616, 18.348], [10.259, 0.635, 22.398], [10.338, 0.717, 16.194], [4.119, 5.005, 12.59], [2.344, 9.385, 21.291], [4.555, 2.419, 17.847], [8.964, 5.887, 22.773], [3.494, 7.656, 17.629], [6.45, 3.276, 17.762], [7.691, 2.688, 19.117], [7.785, 4.46, 17.088], [8.62, 7.811, 16.734], [8.64, 3.527, 13.906], [10.048, 9.145, 16.116], [4.601, 1.36, 15.989], [9.007, 7.63, 20.813], [3.714, 9.383, 22.764], [9.007, 0.631, 20.814], [0.905, 2.386, 22.818], [6.841, 9.323, 17.087], [7.621, 6.047, 19.206], [2.798, 3.859, 13.847], [6.48, 0.638, 21.005], [3.754, 4.132, 20.808], [1.226, 4.135, 21.003], [5.007, 7.635, 22.392], [2.42, 5.653, 14.608], [7.595, 9.386, 21.298], [2.342, 2.386, 21.29], [7.502, 9.051, 18.957], [6.153, 2.386, 22.819], [2.513, 2.288, 19.238], [2.661, 1.037, 16.847], [10.482, 2.56, 18.497], [5.006, 0.634, 22.391], [10.259, 4.135, 22.397], [0.88, 5.384, 15.91], [5.132, 4.885, 18.211], [1.228, 7.635, 21.004], [6.48, 7.637, 21.007], [3.339, 4.067, 18.638], [5.007, 4.135, 22.392], [6.154, 5.885, 22.82], [8.123, 9.984, 15.672], [3.51, 0.572, 18.659], [10.109, 3.973, 16.555], [7.594, 2.386, 21.297], [3.712, 2.384, 22.761], [3.714, 5.887, 22.762], [0.907, 5.884, 22.817], [10.259, 7.634, 22.397], [5.982, 7.639, 16.78], [8.958, 7.462, 18.682], [3.756, 7.631, 20.806], [10.354, 5.989, 18.462], [2.529, 5.876, 19.225], [9.004, 4.134, 20.814], [7.594, 5.886, 21.299], [6.153, 9.388, 22.819], [0.956, 2.346, 16.73], [10.07, 5.817, 14.334], [5.14, 10.362, 17.641], [10.311, 0.456, 19.075], [4.355, 10.103, 14.945], [7.514, 6.165, 15.72], [8.885, 2.26, 11.924], [1.236, 3.2, 14.855], [3.9, 7.553, 15.507], [7.144, 9.013, 10.077], [0.267, 8.98, 14.16], [5.21, 6.981, 18.738], [6.584, 1.902, 16.205], [10.465, 8.896, 18.183], [8.445, 1.549, 14.855], [1.232, 7.127, 13.266]]}, "notes_on_the_results": {"known_limit": "Where our DFT code holds a lanthanide's 4f shell in the core, it uses pslibrary's PAW files with an added f projector. That projector was set by agreement with VASP, so a repeat in VASP isn't wholly independent. "}, "run_times": ["melt and quench of 2 cells with the learned potential PET-MAD, 64 runs (158 atoms): 2,603 to 5,170 s each on 4 vCPUs (AMD EPYC, Intel Xeon).", "r²SCAN relaxation in our DFT code, 127 runs (158 atoms): 119 to 779 s each on 16 vCPUs (AMD EPYC, Intel Xeon).", "HSE06 single point in our DFT code, 4 runs (158 atoms): 431 to 1,361 s each on 16 vCPUs (AMD EPYC, Intel Xeon)."]}